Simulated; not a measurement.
{"formula": "Li2MgHfO4", "space_group": "I-4m2", "property": "band gap", "method": {"name": "HSE06, without phonons or spin–orbit coupling, but for the values that name the coupling", "program": "dft", "known_error": "In our tests on crystals other than halides to which it gave 4 to 6 eV, HSE06 missed 14 measured band gaps by 0.4 eV on average, nearly always too narrow, and 28 edges of absorption by as much, either way."}, "notes": ["The change that spin–orbit coupling makes to the gap is from HSE06 made self-consistent with it.", "Coordinates of k are in the reciprocal axes of the conventional cell."], "values": {"band_gap_eV": 5.25, "gap_type": "indirect", "valence_top_at": "zone-boundary point k = (0.5, 0.5, 0.5)", "conduction_bottom_at": "Γ", "least_direct_gap_eV": 5.46, "least_direct_gap_at": "Γ", "band_gap_with_spin_orbit_eV": 5.25, "least_direct_gap_with_spin_orbit_eV": 5.43}, "structure": {"cell": {"a": 4.178, "c": 8.976}, "sites": [["Li", "2a", 0, 0, 0], ["Li", "2c", 0, 0.5, 0.25], ["Mg", "2b", 0, 0, 0.5], ["Hf", "2d", 0, 0.5, 0.75], ["O", "4e", 0, 0, 0.2631], ["O", "4f", 0, 0.5, 0.5206]], "relaxed_in": "r²SCAN", "starting_structure": "a calculated one, made by putting other elements into a structure from the Materials Project or the Crystallography Open Database and relaxing it with the learned potential PET-OMat"}, "ground_state": {"method": "r²SCAN", "program": "dft", "energy_above_hull_meV_per_atom": 13, "band_gap_eV": 4.19, "band_gap_with_spin_orbit_eV": 4.18, "magnetic_order": "none"}, "run_times": {"this_property": ["HSE06 single point with band energies, 2 runs (8 atoms, 75 k-points): 12 s (bands at 1 k-point) and 15 s (bands at 4 k-points) on 16 vCPUs.", "HSE06+SOC single point with band energies (8 atoms, 75 k-points, bands at 1 k-point): 62 s on 16 vCPUs (AMD EPYC).", "Together these used 24 vCPU-minutes."]}}